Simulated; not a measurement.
{"formula": "LiMgPd2Al2", "space_group": "P-3m1", "property": "Bader charges", "method": {"name": "r²SCAN, with Bader's analysis of the density", "program": "our DFT code", "known_error": "In our tests on over 100 crystals, our DFT code's and VASP's mean charges of an element differed by 0.01 e in the median, and by about 0.3 e at most, in perchlorates, where our DFT code's match a calculation with all the electrons."}, "notes": ["A Bader charge is not an oxidation state: in a salt it's usually smaller, and in an alloy it also counts how the atoms share the space.", "Our own script averages the atoms' charges, and gives any maximum of the density on a bond between two like atoms of a non-metal or metalloid to those atoms.", "Electrons between the atoms, as in an electride, count as an atom's unless the density has a maximum there."], "values": {"mean_charges_e": {"Li": 0.83, "Mg": 1.57, "Pd": -2.5, "Al": 1.29}, "mean_basin_volumes_Å3": {"Li": 3.2, "Mg": 5.6, "Pd": 29.0, "Al": 10.4}}, "structure": {"cell": {"a": 4.372, "c": 5.298}, "sites": [["Li", "1a", 0, 0, 0], ["Mg", "1b", 0, 0, 0.5], ["Pd", "2d", "1/3", "2/3", 0.318], ["Al", "2d", "1/3", "2/3", 0.8306]], "relaxed_in": "r²SCAN", "starting_structure": "a calculated one from the Alexandria database"}, "ground_state": {"method": "r²SCAN", "program": "our DFT code", "energy_above_hull_meV_per_atom": 0, "magnetic_order": "none"}, "run_times": {"this_property": ["Our DFT code, r²SCAN single point with Bader charges (6 atoms, 1,152 k-points): 8 s on 4 vCPUs (AMD EPYC)."]}}